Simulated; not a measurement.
{"formula": "Sr2PbF8", "space_group": "Cm", "property": "effective masses", "method": {"name": "r²SCAN without spin–orbit coupling or phonons, as the bare bands' conductivity masses, averaged over each edge's carriers at 300 K", "program": "The DFT code and BoltzTraP2 26.3.1", "known_error": "We have no test on bands as narrow as its holes', whose masses depend strongly on the functional, and whose real carriers often hop as small polarons, while in our tests the electrons' masses of 12 semiconductors were 8% off HSE06's."}, "notes": ["A carrier's mass is the harmonic mean over directions.", "The distance to the next band is the least at one k-point, among the states within 0.1 eV of the edge.", "Spin–orbit coupling on its heavy atoms can change the masses markedly.", "Coordinates of k are in the reciprocal axes of the conventional cell.", "The remaining notes are on the crystal's structure and ground state.", "The gap of a halide in r²SCAN is typically 25 to 35% too narrow, by our tests."], "values": {"electron_mass_mₑ": 1.0, "electron_masses_by_direction_mₑ": {"at 6° from c": 0.8, "at 6° from the normal to the bc plane": 1.0, "along b": 1.5}, "electron_density_of_states_mass_mₑ": 0.99, "effective_density_of_conduction_states_at_300_K_per_cm3": 2.5e+19, "conduction_bottom_at": "Γ", "distance_to_the_next_conduction_band_eV": "over 5", "hole_mass_mₑ": 15, "hole_masses_by_direction_mₑ": {"at 11° from the normal to the bc plane": 11, "along b": 12, "at 11° from c": 34}, "hole_density_of_states_mass_mₑ": 22, "effective_density_of_valence_states_at_300_K_per_cm3": 2.6e+21, "valence_top_at": "near k = (0.38, 0.02, 0)", "distance_to_the_next_valence_band_eV": 0.0}, "structure": {"cell": {"a": 6.459, "b": 14.008, "c": 4.12, "beta": 126.39}, "sites": [["Sr", "4b", 0, 0.1742, 0], ["Pb", "2a", 0.4904, 0, 0.0639], ["F", "2a", 0.1755, 0, 0.1125], ["F", "2a", 0.6464, 0, 0.6988], ["F", "4b", 0.0066, 0.2773, 0.497], ["F", "4b", 0.2782, 0.396, 0.3069], ["F", "4b", 0.2788, 0.1202, 0.7493]], "relaxed_in": "r²SCAN", "starting_structure": "a calculated one from the Alexandria database"}, "ground_state": {"method": "r²SCAN", "program": "dft", "energy_above_hull_meV_per_atom": 33, "magnetic_order": "none"}, "notes_on_the_results": {"notes": ["Electrons, whose edge lies at Γ: 0.80 mₑ at 6° from c, 1.00 at 6° from the normal to the bc plane and 1.47 along b, with a harmonic mean of 1.02. Their density-of-states mass, with all bands and valleys, is 0.99 mₑ. At the edge's own wavevector, the next band lies 6.15 eV higher. Among the states within 0.1 eV of the edge, that vertical distance falls to about 5.99 eV.", "The remaining notes are on the crystal's structure and ground state.", "The crystal's relaxation began in space group P1 with 11 atoms in the primitive cell, and ended within 0.03 Å of the higher symmetry of space group Cm."]}, "run_times": {"this_property": ["r²SCAN single point with band energies, 5 runs (11 atoms, 72 k-points): from 8 s (bands at 184 k-points) to 25 s (bands at 320 k-points) on 16 vCPUs (Intel Xeon), summing to 80 s.", "r²SCAN single point with band energies (11 atoms, 72 k-points, bands at 1 k-point): 13 s on 4 vCPUs (Intel Xeon).", "BoltzTraP2, band interpolation and Boltzmann transport (11 atoms, 7 bands, 663 irreducible k-points): 18 s on 4 vCPUs (Intel Xeon).", "Together these used 23 vCPU-minutes."]}}